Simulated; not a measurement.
{"formula": "NdVO4", "space_group": "I4_1/amd", "property": "the optical frequencies, with the atoms that move in each", "method": {"name": "lattice dynamics at Γ, starting from the crystal as relaxed in PBE+U (U = 2.4 eV on V)", "program": "our DFT code", "run_in": "PBE+U", "as_run": ["Our DFT code calculated the vibrations at Γ by perturbation theory in PBE+U, for the relaxed crystal."], "in_general": "The harmonic frequencies at the zone centre of the primitive cell are calculated in the ground state's own method and magnetic order, for a metal or an insulator. They leave out the longitudinal shift, anharmonicity and the rest of the zone, so they can't show that a crystal is stable. Against 15 or more crystals' measurements, r²SCAN's and HSE06's highest frequency was typically 2 or 3% off, more if soft. Our DFT code gives the force constants, or VASP the forces on displaced atoms, from which our own scripts take them. The scripts impose the crystal's symmetry and the acoustic sum rule, and find the modes.", "caveats": ["Our PAW files hold the 4f electrons of Nd in the core, as those of a trivalent ion, so its 4f moments and levels are left out unless a method treats that shell by name."]}, "notes": ["Our DFT code calculated the vibrations at Γ by perturbation theory in PBE+U, for the relaxed crystal."], "structure": {"origin_choice": 2, "cell": {"a": 7.425, "c": 6.472}, "sites": [["Nd", "4a", 0, 0.75, 0.125], ["V", "4b", 0, 0.25, 0.375], ["O", "16h", 0, 0.0709, 0.2055]], "relaxed_in": "PBE+U (U = 2.4 eV on V)", "starting_structure": "a measured one from the Crystallography Open Database"}, "values": {"lowest_optical_vibration_at_Γ_in_cm⁻¹": 93, "highest_vibration_at_Γ_without_the_longitudinal_shift_in_cm⁻¹": 861}, "notes_on_the_results": {"notes": ["Optical vibrations at Γ in cm⁻¹, each with the element that has the largest share of its kinetic energy: 93 (100% O), 113 (×2, 65% Nd), 123 (88% Nd), 151 (×2, 59% O), 159 (×2, 38% Nd), 160 (100% O), 212 (46% O), 226 (×2, 69% O), 235 (52% O), 251 (×2, 93% O), 259 (100% O), 297 (×2, 81% O), 328 (100% O), 369 (×2, 88% O), 370 (100% O), 429 (68% O), 437 (100% O), 457 (78% O), 753 (×2, 66% O), 778 (61% O), 785 (66% O), 792 (×2, 68% O), 849 (100% O), 861 (100% O). In a polar crystal these are the transverse frequencies.", "Each element's frequency in cm⁻¹, if one of its atoms moved in every primitive cell, all in step, with the other atoms held, as a root mean square over sites and directions: Nd 137, V 494 and O 472. The root mean square of all the frequencies at Γ, with the three acoustic ones as zero, is 438 cm⁻¹."]}, "run_times": {"this_calculation": ["Our DFT code, PBE+U DFPT Γ-point phonons with their ground state (12 atoms, 45 k-points): 66 s on 4 vCPUs (AMD EPYC)."]}}